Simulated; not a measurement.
{"material": "amorphous Be₀.₉Si₀.₁O₁.₁ on GaN", "family": "amorphous insulators on GaN and silicon carbide", "design": {"channel": "GaN", "host": "Be", "guest": "Si", "share": 0.1, "nitrogen": 0}, "what": "one cell of amorphous Be₀.₉Si₀.₁O₁.₁", "formula": "Be62O76Si7", "method": "Quenched from the melt with the learned potential PET-MAD, which also gave the vibrations, and relaxed with its cell in r²SCAN (our DFT code). The gap with vibrations is from one snapshot, so its difference from the gap at rest is noisy. A gap is at Γ. It passes over one filled level for every 20 anions, and up to as many empty ones that are spread over fewer than ten atoms. The optical permittivity is from r²SCAN in VASP.", "check_against_measurements": {"summary": "Barriers for holes were compared with 18 photoemission values from three groups, mostly of simple oxides on GaN. A change of insulator within one group's values was 0.63 eV off, against 1.03 eV for predicting no change, but among the metal oxides alone it was hardly better than predicting no change. Barriers for electrons failed the same check (1.6 eV off, no better than no change), and oxynitrides, the interface's own dipole and the other properties are unchecked.", "properties": {"barrier for holes": {"bar": "missed, with an error in a change of 0.63 eV, where 0.5 was allowed and predicting no change gives 1.03", "least_change_taken_as_resolved": "0.65 eV"}}, "failed": {"barrier for electrons": "an error in a change of 1.63 eV, against a bar of 0.50 and 1.60 for predicting no change"}}, "known_limit": "Against 12 measured cases on GaN and SiC, ten of this method's conduction edges were within about 0.8 eV, as often high as low. MgO's was about 3 eV too low, and that of an oxide of Al and Ti 1.5 eV too high. So a change in the barrier for electrons between insulators was no better than predicting none.", "caveats": ["By our own rule, a cell is partly crystallised if its cations' strongest Bragg peak is over half a perfect crystal's. Glassy ones have 0.15 to 0.4 of it, and some lie between.", "The hybrid's gaps of these glasses can miss those of real films by about 2 eV either way. Silica's is 9.9 eV against a measured 8.9 (Afanas'ev and Stesmans, 2000), and MgO's barriers on GaN are 2.3 eV for holes and 0.1 for electrons, against a measured 1.2 and 2.8 (Supardan and colleagues, 2019)."], "quench_ps": 14.7, "partly_crystallised": false, "density_g_cm3": 2.34, "optical_permittivity_zz": 2.554, "gap_ev": {"r2scan": 5.509, "hse06": 6.647, "dielectric_dependent_pbe0": 8.807, "dielectric_dependent_pbe0_with_vibrations": 8.587}, "cations": {"Be": {"anions_around": 3.387, "median_bond_angstrom": 1.585}, "Si": {"anions_around": 4.0, "median_bond_angstrom": 1.625}}, "largest_force_left_ev_angstrom": 0.027, "structure_from_learned_potential": {"lattice_angstrom": [[11.24, 0.0, 0.0], [0.0, 11.24, 0.0], [0.0, 0.0, 11.24]], "sites_fractional": [["O", 0.5309, 0.2992, 0.2449], ["O", 0.5546, 0.8131, 0.4166], ["Be", 0.6922, 0.4729, 0.6522], ["O", 0.0673, 0.997, 0.4025], ["O", 0.5837, 0.4005, 0.5927], ["O", 0.8626, 0.6963, 0.0178], ["Be", 0.3479, 0.7705, 0.1611], ["Be", 0.0649, 0.8701, 0.8389], ["Be", 0.1721, 0.6776, 0.5012], ["Be", 0.659, 0.6297, 0.1982], ["O", 0.043, 0.8465, 0.9755], ["O", 0.4979, 0.4854, 0.1128], ["O", 0.7006, 0.2207, 0.4848], ["O", 0.2855, 0.3313, 0.1936], ["Be", 0.0781, 0.4667, 0.4385], ["Be", 0.9117, 0.1575, 0.9559], ["O", 0.4018, 0.4633, 0.3477], ["O", 0.3388, 0.6401, 0.1992], ["O", 0.8481, 0.1991, 0.8418], ["O", 0.8216, 0.0232, 0.501], ["O", 0.5425, 0.0376, 0.924], ["Be", 0.6684, 0.0585, 0.2755], ["O", 0.9293, 0.237, 0.4462], ["O", 0.2424, 0.6748, 0.8348], ["O", 0.7182, 0.8771, 0.974], ["O", 0.6994, 0.3726, 0.1397], ["Be", 0.1574, 0.1369, 0.957], ["Be", 0.1943, 0.3062, 0.8655], ["O", 0.3842, 0.0351, 0.7255], ["Si", 0.8419, 0.3535, 0.1207], ["Be", 0.74, 0.7493, 0.0032], ["O", 0.7234, 0.6403, 0.459], ["Be", 0.4678, 0.9605, 0.8341], ["Be", 0.2206, 0.3001, 0.3087], ["Be", 0.8852, 0.1232, 0.1766], ["O", 0.3543, 0.4117, 0.5588], ["Be", 0.3144, 0.0912, 0.3804], ["O", 0.4783, 0.1908, 0.5579], ["Be", 0.8491, 0.9044, 0.5497], ["Be", 0.3069, 0.4886, 0.4434], ["Be", 0.9667, 0.4818, 0.9185], ["O", 0.8005, 0.4185, 0.5912], ["O", 0.8674, 0.0054, 0.1012], ["Be", 0.5537, 0.9425, 0.4485], ["Be", 0.3286, 0.1666, 0.7446], ["O", 0.9725, 0.8419, 0.554], ["O", 0.3243, 0.2329, 0.3866], ["Be", 0.5113, 0.9647, 0.1661], ["Si", 0.9854, 0.7343, 0.6559], ["O", 0.6246, 0.2428, 0.7658], ["Be", 0.4385, 0.5564, 0.2497], ["Be", 0.6489, 0.3596, 0.2686], ["Be", 0.73, 0.1592, 0.7871], ["O", 0.0263, 0.0827, 0.9595], ["O", 0.2027, 0.1714, 0.8166], ["O", 0.1684, 0.2829, 0.9944], ["Si", 0.7969, 0.5458, 0.3708], ["O", 0.5879, 0.5177, 0.888], ["Be", 0.5742, 0.6, 0.7783], ["O", 0.7906, 0.5962, 0.2303], ["Be", 0.8544, 0.5874, 0.0963], ["Be", 0.6482, 0.9528, 0.8845], ["O", 0.5208, 0.2639, 0.9945], ["O", 0.7078, 0.427, 0.375], ["O", 0.26, 0.2206, 0.6207], ["Be", 0.534, 0.2772, 0.6646], ["Be", 0.3086, 0.0746, 0.1343], ["Si", 0.5376, 0.5758, 0.006], ["Be", 0.4301, 0.7001, 0.6337], ["Be", 0.3083, 0.3592, 0.6859], ["Be", 0.3235, 0.5899, 0.0725], ["Be", 0.3044, 0.9134, 0.747], ["O", 0.2022, 0.4035, 0.7654], ["O", 0.0697, 0.938, 0.1684], ["O", 0.1884, 0.5566, 0.4449], ["Be", 0.2972, 0.8733, 0.5142], ["Be", 0.4026, 0.3345, 0.2819], ["Be", 0.436, 0.0506, 0.5927], ["Be", 0.4787, 0.4804, 0.5459], ["Be", 0.5028, 0.1287, 0.0184], ["O", 0.9639, 0.7857, 0.7885], ["Be", 0.9895, 0.9749, 0.043], ["Be", 0.1283, 0.8501, 0.0846], ["O", 0.4586, 0.6636, 0.7587], ["O", 0.5747, 0.8718, 0.7853], ["O", 0.8655, 0.2219, 0.0702], ["Be", 0.0758, 0.4224, 0.7151], ["O", 0.1678, 0.8883, 0.7541], ["O", 0.4436, 0.0768, 0.1324], ["O", 0.0393, 0.596, 0.9149], ["O", 0.1185, 0.6818, 0.6337], ["O", 0.5752, 0.0572, 0.3747], ["O", 0.3653, 0.871, 0.873], ["Be", 0.177, 0.5816, 0.9108], ["O", 0.4153, 0.2892, 0.7626], ["O", 0.2422, 0.0637, 0.2606], ["Be", 0.9943, 0.282, 0.3158], ["O", 0.2349, 0.5053, 0.0171], ["Be", 0.1456, 0.1899, 0.6913], ["Be", 0.517, 0.776, 0.2938], ["O", 0.7474, 0.8302, 0.6156], ["Be", 0.7533, 0.6766, 0.6023], ["O", 0.3513, 0.9991, 0.4818], ["Be", 0.2284, 0.3758, 0.0749], ["O", 0.5649, 0.98, 0.5818], ["O", 0.6765, 0.6006, 0.6903], ["O", 0.257, 0.8221, 0.0758], ["Be", 0.5801, 0.673, 0.4401], ["O", 0.9097, 0.364, 0.2434], ["O", 0.9302, 0.5297, 0.4208], ["O", 0.0167, 0.1533, 0.2392], ["O", 0.7885, 0.1274, 0.2908], ["O", 0.3342, 0.8063, 0.6341], ["Be", 0.078, 0.883, 0.4675], ["Be", 0.3517, 0.2616, 0.5207], ["O", 0.0158, 0.2195, 0.6697], ["Be", 0.9723, 0.7193, 0.9312], ["O", 0.648, 0.9751, 0.1734], ["O", 0.4795, 0.6191, 0.5283], ["O", 0.2517, 0.0453, 0.0133], ["O", 0.6427, 0.663, 0.0653], ["Be", 0.7472, 0.9526, 0.0843], ["O", 0.5574, 0.6404, 0.289], ["O", 0.1087, 0.3487, 0.3658], ["O", 0.4189, 0.6563, 0.9867], ["Be", 0.5264, 0.2781, 0.858], ["Be", 0.3747, 0.7127, 0.8622], ["Si", 0.8177, 0.1469, 0.4337], ["O", 0.8854, 0.4652, 0.0347], ["Be", 0.9369, 0.2721, 0.7737], ["O", 0.9769, 0.3979, 0.8109], ["O", 0.1913, 0.8066, 0.455], ["Si", 0.0967, 0.0361, 0.27], ["Be", 0.551, 0.3439, 0.1072], ["Be", 0.9108, 0.5016, 0.5649], ["Be", 0.5792, 0.1565, 0.4689], ["Be", 0.2934, 0.9172, 0.9814], ["Be", 0.993, 0.2914, 0.5558], ["O", 0.7253, 0.0219, 0.7619], ["O", 0.0344, 0.4263, 0.5794], ["O", 0.4523, 0.8475, 0.2023], ["Si", 0.6557, 0.925, 0.68], ["Be", 0.7046, 0.3613, 0.505], ["O", 0.8906, 0.6324, 0.6255], ["Be", 0.2093, 0.7486, 0.723]]}, "structure_after_r2scan": {"lattice_angstrom": [[11.455, 0.069, 0.144], [0.069, 10.913, 0.006], [0.144, 0.006, 11.195]], "sites_fractional": [["O", 0.5368, 0.2936, 0.2519], ["O", 0.5758, 0.8167, 0.4017], ["Be", 0.693, 0.4603, 0.6619], ["O", 0.0667, 0.0029, 0.409], ["O", 0.5837, 0.4045, 0.589], ["O", 0.8628, 0.6995, 0.015], ["Be", 0.354, 0.7757, 0.1667], ["Be", 0.0644, 0.88, 0.8437], ["Be", 0.1691, 0.6758, 0.507], ["Be", 0.6619, 0.6146, 0.1871], ["O", 0.0504, 0.8403, 0.9806], ["O", 0.4989, 0.481, 0.1184], ["O", 0.6997, 0.2179, 0.4889], ["O", 0.2903, 0.3276, 0.193], ["Be", 0.0792, 0.4631, 0.438], ["Be", 0.9098, 0.1517, 0.9506], ["O", 0.4055, 0.4634, 0.3507], ["O", 0.3445, 0.6423, 0.2038], ["O", 0.8476, 0.1932, 0.8366], ["O", 0.8165, 0.0131, 0.4875], ["O", 0.5334, 0.0368, 0.9233], ["Be", 0.6622, 0.0765, 0.267], ["O", 0.9256, 0.2342, 0.4445], ["O", 0.2434, 0.6733, 0.8365], ["O", 0.7138, 0.8778, 0.9708], ["O", 0.7015, 0.3748, 0.1424], ["Be", 0.1535, 0.1363, 0.9577], ["Be", 0.1875, 0.3109, 0.8678], ["O", 0.3841, 0.0369, 0.7258], ["Si", 0.8416, 0.3518, 0.1198], ["Be", 0.7399, 0.7452, 0.9942], ["O", 0.7276, 0.6389, 0.4618], ["Be", 0.4638, 0.9603, 0.8319], ["Be", 0.2225, 0.296, 0.308], ["Be", 0.8833, 0.1175, 0.1757], ["O", 0.3568, 0.4213, 0.5625], ["Be", 0.3105, 0.0921, 0.3824], ["O", 0.4786, 0.1938, 0.5607], ["Be", 0.8464, 0.8981, 0.5482], ["Be", 0.3083, 0.4903, 0.4447], ["Be", 0.9674, 0.4765, 0.9159], ["O", 0.8004, 0.4119, 0.5933], ["O", 0.8681, 0.9927, 0.1056], ["Be", 0.5697, 0.9449, 0.4425], ["Be", 0.3313, 0.1739, 0.7479], ["O", 0.9706, 0.8407, 0.558], ["O", 0.327, 0.2361, 0.3896], ["Be", 0.5097, 0.9763, 0.1605], ["Si", 0.9832, 0.733, 0.6624], ["O", 0.629, 0.2669, 0.7676], ["Be", 0.4435, 0.5555, 0.2494], ["Be", 0.6528, 0.3556, 0.2725], ["Be", 0.7256, 0.1694, 0.7857], ["O", 0.0245, 0.0756, 0.9558], ["O", 0.2019, 0.1737, 0.8185], ["O", 0.1634, 0.2862, 0.9986], ["Si", 0.801, 0.5453, 0.3685], ["O", 0.5628, 0.4869, 0.8831], ["Be", 0.5657, 0.5855, 0.7751], ["O", 0.7926, 0.5982, 0.227], ["Be", 0.8585, 0.5888, 0.0951], ["Be", 0.6385, 0.9519, 0.8845], ["O", 0.5269, 0.2707, 0.9967], ["O", 0.7128, 0.4246, 0.3748], ["O", 0.2635, 0.2247, 0.6238], ["Be", 0.5312, 0.2834, 0.6697], ["Be", 0.302, 0.0864, 0.1344], ["Si", 0.5325, 0.5647, 0.0036], ["Be", 0.4311, 0.7017, 0.6325], ["Be", 0.3105, 0.3714, 0.6916], ["Be", 0.3196, 0.5992, 0.0761], ["Be", 0.3018, 0.9157, 0.7489], ["O", 0.199, 0.4128, 0.7685], ["O", 0.0709, 0.9302, 0.1757], ["O", 0.1878, 0.5536, 0.4455], ["Be", 0.293, 0.8737, 0.5169], ["Be", 0.4056, 0.33, 0.2856], ["Be", 0.4339, 0.0496, 0.5904], ["Be", 0.4818, 0.4858, 0.5397], ["Be", 0.4985, 0.1352, 0.0146], ["O", 0.9644, 0.7918, 0.7942], ["Be", 0.9908, 0.9665, 0.0477], ["Be", 0.1334, 0.8439, 0.0889], ["O", 0.456, 0.6561, 0.7561], ["O", 0.5718, 0.8685, 0.7843], ["O", 0.8633, 0.2165, 0.0669], ["Be", 0.0762, 0.4257, 0.713], ["O", 0.1672, 0.8933, 0.7566], ["O", 0.4338, 0.0864, 0.1301], ["O", 0.0415, 0.5912, 0.9136], ["O", 0.1154, 0.6782, 0.6408], ["O", 0.5748, 0.0641, 0.3716], ["O", 0.3625, 0.8697, 0.8723], ["Be", 0.1775, 0.5774, 0.911], ["O", 0.4152, 0.3003, 0.7653], ["O", 0.2358, 0.0711, 0.2635], ["Be", 0.9921, 0.2808, 0.3116], ["O", 0.2351, 0.5103, 0.0235], ["Be", 0.1504, 0.185, 0.6906], ["Be", 0.5305, 0.7775, 0.2839], ["O", 0.7462, 0.8267, 0.6188], ["Be", 0.7534, 0.6709, 0.61], ["O", 0.3467, 0.0006, 0.4834], ["Be", 0.2292, 0.3766, 0.0785], ["O", 0.5617, 0.9746, 0.5778], ["O", 0.6786, 0.5927, 0.7033], ["O", 0.2616, 0.8183, 0.0801], ["Be", 0.5909, 0.676, 0.4358], ["O", 0.9104, 0.3665, 0.2395], ["O", 0.9304, 0.5294, 0.4205], ["O", 0.0106, 0.1498, 0.2355], ["O", 0.7844, 0.1357, 0.2865], ["O", 0.3311, 0.8045, 0.6352], ["Be", 0.0763, 0.886, 0.4748], ["Be", 0.3546, 0.2654, 0.5243], ["O", 0.0219, 0.2064, 0.6643], ["Be", 0.9757, 0.7188, 0.9321], ["O", 0.643, 0.9989, 0.159], ["O", 0.4875, 0.6283, 0.5241], ["O", 0.2461, 0.0463, 0.0168], ["O", 0.6467, 0.6453, 0.049], ["Be", 0.7456, 0.9555, 0.0799], ["O", 0.5645, 0.6362, 0.2818], ["O", 0.107, 0.3416, 0.3625], ["O", 0.4209, 0.6541, 0.9856], ["Be", 0.5368, 0.3233, 0.8663], ["Be", 0.3729, 0.7099, 0.8611], ["Si", 0.8149, 0.1453, 0.4299], ["O", 0.8837, 0.4634, 0.0301], ["Be", 0.9401, 0.2628, 0.7672], ["O", 0.9795, 0.3902, 0.8082], ["O", 0.1885, 0.8077, 0.4613], ["Si", 0.0945, 0.0355, 0.2733], ["Be", 0.5551, 0.3403, 0.1138], ["Be", 0.909, 0.4967, 0.5655], ["Be", 0.5784, 0.1615, 0.4697], ["Be", 0.294, 0.9172, 0.9842], ["Be", 0.9974, 0.2813, 0.5508], ["O", 0.7129, 0.0299, 0.7552], ["O", 0.0334, 0.4216, 0.5779], ["O", 0.4604, 0.8516, 0.1978], ["Si", 0.6514, 0.925, 0.678], ["Be", 0.7051, 0.3617, 0.5061], ["O", 0.8902, 0.6288, 0.6336], ["Be", 0.207, 0.7485, 0.7264]]}, "run_times": ["r²SCAN and HSE06 on the channel's crystal in our DFT code (4 atoms): 11 s on 16 vCPUs (Intel Xeon).", "melt, quench and vibrations of the glass with PET-MAD, 6 runs (145 atoms): 2,583 to 5,007 s each on 4 vCPUs (AMD EPYC).", "r²SCAN relaxation of the glass in our DFT code, 6 runs (145 atoms): 66 to 202 s each on 16 vCPUs (AMD EPYC).", "levels of the glass in our DFT code, once with HSE06 and twice with dielectric-dependent PBE0, 6 runs (145 atoms): 202 to 421 s each on 16 vCPUs (AMD EPYC, Intel Xeon).", "melt and quench of the insulator on the channel with PET-MAD, 10 runs (330 atoms): 1,390 to 1,966 s each on 16 vCPUs (AMD EPYC).", "r²SCAN relaxation of the stack in our DFT code, 10 runs (420 atoms): 330 to 718 s each on 16 vCPUs (AMD EPYC, Intel Xeon)."]}